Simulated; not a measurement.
{"formula": "YCrFeSi2", "space_group": "I-4m2", "property": "magnetic ground state among collinear orders", "method": {"name": "r²SCAN", "program": "dft", "known_error": "On metals of V to Ni other than oxides and halides in our tests, it told rightly whether a magnet has a net moment or is an antiferromagnet in 82 of 96, made strong magnets' net moments 14% too large on average, and gave moments to 13 of 22 that have no magnetic order. Its competing phases and elements may have used one too. Put on one zero, their energies agreed within 0.13 meV per atom in nine of ten, but about one magnetic run in fifty ended in another state."}, "notes": ["The moments are spins alone, and a site's is that within a sphere whose radius is about 0.4 of its atom's shortest bond.", "r²SCAN puts the magnetic metals Cr, Fe and Co too low in energy beside many of their compounds, so one that has been made can seem unstable, most of all where that element is among its competing phases.", "r²SCAN can give a metal moments that are too large, or that the real one lacks, and can choose the wrong order."], "caution": "Some of these results are doubtful; see the notes after them.", "values": {"magnetic_order": "antiferromagnetic", "kind_of_order_is_decided_in_this_method": true, "net_moment_μB_per_formula_unit": 0.0, "site_moments_μB": {"Cr": [2.14, -2.14], "Fe": [2.02, -2.02], "Si": [0.08, -0.08]}, "list_of_orders": [{"order": "the ground state's order (spins opposed in none of the Cr–Fe pairs at 2.76 Å and all at 5.22 Å)", "energy_meV_per_magnetic_atom": -36}, {"order": "parallel spins", "energy_meV_per_magnetic_atom": 0}, {"order": "spins opposed in half of the Cr–Fe pairs at 2.76 Å and half at 5.22 Å", "energy_meV_per_magnetic_atom": 70}, {"order": "Cr opposed to Fe (spins opposed in all of the Cr–Fe pairs at 2.76 Å and all at 5.22 Å) (2.7 μB on Cr)", "energy_meV_per_magnetic_atom": 98}]}, "structure": {"cell": {"a": 3.902, "c": 10.409}, "sites": [["Y", "2a", 0, 0, 0], ["Cr", "2c", 0, 0.5, 0.25], ["Fe", "2d", 0, 0.5, 0.75], ["Si", "4e", 0, 0, 0.3818]], "relaxed_in": "r²SCAN", "starting_structure": "a calculated one from the Alexandria database"}, "ground_state": {"method": "r²SCAN", "program": "dft", "energy_above_hull_meV_per_atom": 30}, "notes_on_the_results": {"notes": ["By their coarse meshes of k-points, the list's energies can be several meV off.", "Another structure of this formula, one from our own calculations in space group P4/nmm, lies 10 meV per atom below the crystal.", "Spins are parallel out to 3.90 Å, and opposed in all of the Cr–Fe pairs at 5.20 Å and in none of the Cr–Cr pairs at 5.52 Å. The spins form alternating (001) layers, 5.2 Å apart.", "This is the lowest state found from 15 collinear starts. The list's distances and energies, per Cr or Fe atom, are from rougher runs with fewer k-points, on the structure relaxed from parallel spins. With the two compared states relaxed and with the full k-points, this state lies 38 meV per Cr or Fe atom below parallel spins. The list leaves out further states, from +97 up."]}}